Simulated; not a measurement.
{"formula": "SrPd2", "space_group": "P6_3/mmc", "property": "relaxed structure and formation energy", "method": {"name": "r²SCAN", "program": "dft", "known_error": "On alloys and other crystals with few anions or none in our tests, it missed measured formation enthalpies by 0.05 eV per atom and volumes by 1.5% on average. Its competing phases and elements may have used any of our builds. Put on one zero, their energies agreed within 0.13 meV per atom in nine of ten, but about one magnetic run in fifty ended in another state."}, "notes": ["A learned potential took the relaxation's first steps, and DFT finished it. No distortion of lower symmetry was looked for, except any that an order of spins or orbitals brings, so the crystal may be unstable against one.", "The hull is built from a list of measured and predicted phases of these elements, in the same method. Most of those were relaxed by a learned potential and then loosely by DFT, which in a few left the potential's cell as it was.", "In our tests the cohesive energies of 22 transition metals missed by 0.4 eV per atom on average, and a compound carries its elements' errors in proportion.", "The states at the Fermi level are averaged over about 0.1 eV.", "A label such as Pd1 counts that element's sites, in the structure's order."], "structure": {"cell": {"a": 5.544, "c": 9.15}, "sites": [["Sr", "4f", "1/3", "2/3", 0.0662], ["Pd", "2a", 0, 0, 0], ["Pd", "6h", 0.8324, 0.6648, 0.25]], "relaxed_in": "r²SCAN", "before_relaxation": {"source": "a calculated one from the Alexandria database", "space_group": "P6_3/mmc", "cell": {"a": 5.603, "c": 9.229}, "sites": [["Sr", "4f", "1/3", "2/3", 0.0656], ["Pd", "2a", 0, 0, 0], ["Pd", "6h", 0.8323, 0.6646, 0.25]]}}, "values": {"formation_energy_eV_per_atom": -0.629, "energy_above_hull_meV_per_atom": 32, "cohesive_energy_eV_per_atom": 3.96, "band_gap_eV": 0.0, "states_at_fermi_level_per_eV_per_atom": 0.22, "unenhanced_sommerfeld_coefficient_mJ_per_K2_per_mol_of_atoms": 0.51, "density_g_per_cm3": 8.19, "volume_Å3_per_atom": 20.3, "magnetic_order": "none", "dimensions_of_bonding": 3, "is_polar": false, "nearest_neighbours_Å": {"Pd–Pd": 2.76, "Sr–Pd": 3.24}, "neighbours": {"Sr": "12 Pd (6 at 3.24, 3 at 3.26 and 3 at 3.30 Å) and 4 Sr (1 at 3.36 and 3 at 3.42 Å)", "Pd1": "6 Pd at 2.80 Å and 6 Sr at 3.26 Å [icosahedron]", "Pd2": "6 Pd (2 at 2.76, 2 at 2.79 and 2 at 2.80 Å) and 6 Sr (4 at 3.24 and 2 at 3.30 Å) [icosahedron]"}, "lowest_mixture_of_other_formulas": [{"formula": "Sr2Pd3", "space_group": "Cmce", "share_of_atoms": 0.556, "formation_energy_eV_per_atom": -0.644, "structure_is_from": "OQMD"}, {"formula": "SrPd3", "space_group": "R-3m", "share_of_atoms": 0.444, "formation_energy_eV_per_atom": -0.54, "structure_is_from": "Alexandria"}], "energy_above_that_mixture_meV_per_atom": -31}, "measured": ["Measured on SrPd2 (Cu2Mg type (C15), Fd-3m): density 8.474 g/cm³.", "Measured on SrPd2 (Fd-3m): volume 19.77 Å³/atom (diffraction).", "Measured on SrPd2 (Fd-3m): volume 19.97 Å³/atom (diffraction)."], "notes_on_the_results": {"notes": ["The formation energy is relative to fcc Sr (ferromagnetic in r²SCAN, unlike the real metal; the moments lower that metal by about 8 meV per Sr atom) and fcc Pd (ferromagnetic in r²SCAN, unlike the real metal; the moments lower that metal by about 10 meV per Pd atom).", "The crystal lies 32 meV per atom above another structure of this formula, a measured one (COD 2310982) in space group Fd-3m. That structure has a formation energy of −0.661 eV per atom and 20.2 Å³ per atom, and is listed with 6 atoms in its primitive cell. On its own mesh of k-points, that structure's gap is zero in r²SCAN.", "No lower state came from starting with parallel spins.", "Its electrons could fill whole bands, but these overlap the next by at least 1.02 eV."]}, "run_times": {"relaxation_and_ground_state": ["The learned potential PET-MAD, first guess at the structure, which DFT may not use (12 atoms): 11 s on 4 vCPUs (AMD EPYC).", "r²SCAN single point, 5 runs (12 atoms): from 11 s (196 k-points, light settings) to 22 s (486 k-points) on 4 vCPUs (Intel Xeon), summing to 92 s.", "r²SCAN relaxation (12 atoms, 196 k-points, 4 steps): 9 s on 16 vCPUs (Intel Xeon).", "r²SCAN single point with band energies (12 atoms, 245 k-points, bands at 90 k-points): 14 s on 16 vCPUs (Intel Xeon).", "Together these used 13 vCPU-minutes."]}}